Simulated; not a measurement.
{"material": "amorphous Sb₃₆Ge₂₁Se₄₃", "family": "selector and phase-change alloys", "design": {"base": "Se", "second": "Ge", "second_percent": 21, "third": "Sb", "third_percent": 36, "fourth": null, "fourth_percent": 0}, "nominal_atomic_percent": {"Ge": 21.0, "Sb": 36.0, "Se": 43.0}, "method": "One cell of this glass, which learned potentials quenched from the melt and DFT then relaxed. One cell's values scatter about the glass's. The melts were cooled under a load, which was chosen to bring six trial glasses near their measured densities. So fast a quench leaves more disorder than a real glass has, and the composition may really crystallise or unmix. The cells were relaxed in r²SCAN+rVV10 at one k-point, without spin, first by VASP and then more tightly by our DFT code, which moved this cell's atoms by up to 1.56 Å. The density, the neighbours, the spectrum and HSE06's levels are our DFT code's, of the cells as it left them. The moduli, the formation energy and any dielectric constant are VASP's, of the cells as VASP had left them. A cell counts as relaxed if no force is over 0.15 eV/Å. A learned potential proposes how the ions follow a strain or a field, and directions in which it slides are pinned. That can leave one cell's modulus a fifth too high. The moduli are Voigt's averages, an upper bound. Neighbours are counted within 0.4 Å of the sum of their covalent radii but not across four-membered rings, and their means are over the atoms. The mean bond length averages each kind of bond's median. The formation energy is from the elements' crystals and molecules, whose runs had their own cutoff and k-meshes, with no correction. The electrons' responses are plain r²SCAN's. The spectrum is our DFT code's, of independent electrons on a 2×2×2 mesh, with the empty bands raised by HSE06's shift. Tauc's line is fitted where α is 100,000 to 400,000 per cm. The index is at 1550 nm, from that spectrum alone. The index leaves out the defects' absorption, below the Tauc gap or under 0.25 eV in r²SCAN. From that cut up to the foot of the range of Tauc's fit, or to 0.2 eV above the cut if that is higher, ε₂ is capped by a curve of Tauc's form, (1 − cut/E)², which is scaled to meet the spectrum there, so that ε₂ falls to zero with no step. That shape is a choice. The cut, and the share of ε₂ that the cap keeps, are the whole glass's. A nearly gapless cell's index can be a fifth from the others'. In plain r²SCAN this cell's gap is 0.37 eV at Γ, but it has none on the spectrum's mesh, so a gap at Γ overstates its band gap.", "check_against_measurements": {"summary": "Against measurements on chalcogenide films and glasses, this method's mean error, and its root-mean-square error in a change, were: density 3% low and 4% (32 cases, and 1 with no value); Young's modulus 14% low and 20% (32 cases); index 7% high and 11% (18 cases); dielectric constant κ 4% high and 24% (8 cases, and 2 with no value); Tauc gap 22% low and 29% (27 cases). Over amorphous materials of all sorts, they were 1% high and 2% for 50 bond lengths, and 1% high and 13% for 53 coordination numbers. Between like materials the Tauc gap did no better than predicting no change. There were too few cases to judge dielectric constant κ. No formation energy or thermal conductivity was compared. The check didn't have the cap on the spectrum, or our DFT code's relaxation, spectra and levels, so the errors with those are untested.", "properties": {"density": {"bar": "met", "least_change_taken_as_resolved": "10%"}, "Young's modulus": {"bar": "missed, with an error in a change of 20%, against a bar of 13% and 44% for predicting no change", "least_change_taken_as_resolved": "22%"}, "refractive index": {"bar": "missed, with an error in a change of 11%, against a bar of 3.5% and 22% for predicting no change", "least_change_taken_as_resolved": "13%"}, "mean bond length": {"bar": "missed, with an error in a change of 2.7% among films, against a bar of 2% and 22% for predicting no change", "least_change_taken_as_resolved": "4%"}, "mean coordination number": {"bar": "missed, with an error in a change of 13% (15% among films), against a bar of 10% and 69% for predicting no change", "least_change_taken_as_resolved": "17%"}}, "failed": {"Tauc gap, between like materials": "an error in a change of 29%, against a bar of 9% and 24% for predicting no change"}}, "atoms_in_the_cell": {"Ge": 21, "Sb": 36, "Se": 43}, "density_g_per_cm3": 5.222, "youngs_modulus_gpa": null, "mean_coordination": 2.84, "mean_bond_length_angstrom": 2.617, "formation_energy_ev_per_atom": -0.071, "refractive_index": 4.1, "tauc_gap_ev": 0.477, "bulk_modulus_gpa": null, "shear_modulus_gpa": null, "hse06_gap_between_levels_at_gamma_ev": 0.498, "failures": ["It gave no response to a field. As VASP had left it, its gap in r²SCAN is under 0.25 eV, which is too narrow for a finite field."], "structure_from_the_learned_potential": {"cubic_cell_side_angstrom": 14.314, "positions_angstrom": {"Ge": [[11.653, 0.619, 1.366], [5.68, 9.435, 3.396], [10.916, 14.279, 13.212], [12.29, 3.943, 14.145], [10.088, 4.041, 0.8], [8.94, 8.575, 3.25], [3.409, 2.18, 2.206], [13.657, 11.242, 1.191], [0.077, 9.731, 6.941], [4.842, 13.142, 9.748], [11.578, 12.772, 5.914], [6.076, 1.177, 4.464], [12.874, 7.251, 4.036], [2.725, 7.023, 7.542], [7.925, 13.763, 11.197], [0.017, 11.989, 10.405], [12.383, 2.859, 11.966], [2.934, 9.713, 10.096], [10.139, 5.667, 2.643], [2.327, 7.406, 4.135], [7.012, 4.355, 6.848]], "Sb": [[8.37, 10.443, 12.857], [5.849, 1.542, 13.93], [0.333, 5.886, 7.353], [0.598, 13.528, 3.793], [2.035, 3.195, 12.797], [9.664, 5.146, 9.756], [1.631, 4.758, 0.959], [11.577, 1.629, 8.584], [4.385, 4.348, 11.239], [7.117, 8.125, 9.244], [2.589, 11.434, 13.603], [7.715, 10.871, 6.543], [1.26, 3.712, 9.005], [0.914, 5.196, 4.587], [13.956, 0.225, 9.548], [3.77, 4.291, 4.637], [5.349, 5.807, 13.555], [2.749, 9.234, 6.045], [12.906, 4.585, 10.07], [1.136, 1.353, 7.371], [1.768, 8.705, 1.931], [12.284, 0.496, 4.303], [11.197, 9.837, 13.187], [6.235, 8.377, 6.413], [9.869, 7.682, 8.389], [13.686, 6.181, 14.101], [10.826, 11.207, 9.201], [0.25, 9.387, 9.714], [10.048, 6.473, 12.321], [14.294, 1.096, 12.289], [8.302, 6.576, 5.765], [11.98, 12.19, 11.695], [5.477, 1.857, 8.293], [10.091, 10.766, 4.8], [8.293, 12.287, 2.974], [9.42, 2.382, 4.812]], "Se": [[11.35, 5.238, 4.603], [13.351, 2.424, 1.269], [6.939, 3.369, 4.151], [6.181, 11.738, 4.516], [7.001, 5.467, 9.439], [12.437, 8.503, 6.191], [10.324, 13.8, 7.758], [5.667, 3.825, 0.891], [5.056, 0.275, 2.556], [3.838, 9.559, 12.324], [14.214, 10.107, 3.195], [0.302, 13.4, 1.177], [13.042, 2.155, 6.334], [0.259, 10.163, 13.577], [2.01, 12.762, 11.454], [6.138, 2.473, 11.522], [8.745, 13.341, 13.599], [3.686, 7.44, 9.677], [11.313, 11.419, 1.033], [9.129, 3.008, 7.328], [8.126, 0.065, 5.077], [3.205, 1.112, 14.096], [6.684, 13.86, 8.394], [7.642, 9.915, 1.602], [8.553, 4.662, 13.475], [4.299, 5.208, 7.042], [13.757, 12.126, 6.775], [10.385, 1.638, 11.465], [5.68, 12.932, 11.948], [4.408, 6.486, 3.384], [8.407, 11.296, 10.267], [4.23, 11.15, 8.598], [3.388, 0.768, 9.527], [1.49, 1.601, 3.725], [4.321, 1.179, 6.045], [11.359, 8.779, 10.288], [7.901, 7.909, 12.228], [3.715, 10.428, 2.237], [10.96, 7.827, 1.961], [2.907, 6.645, 14.036], [7.807, 6.291, 3.085], [0.357, 5.719, 11.677], [9.473, 1.905, 1.571]]}}, "structure_relaxed_by_dft": {"cubic_cell_side_angstrom": 14.356, "positions_angstrom": {"Ge": [[11.601, 0.838, 1.745], [5.472, 9.454, 3.199], [11.292, 13.84, 13.911], [12.385, 3.955, 14.242], [10.085, 4.043, 0.695], [8.613, 8.582, 2.805], [3.492, 2.143, 2.27], [13.734, 11.316, 1.012], [0.259, 9.683, 6.754], [4.973, 13.15, 9.861], [11.678, 12.348, 5.376], [5.894, 1.007, 4.55], [13.105, 7.048, 3.915], [2.971, 7.074, 7.52], [8.157, 13.842, 11.342], [14.351, 12.026, 10.143], [12.652, 3.02, 12.0], [3.069, 9.701, 10.038], [10.108, 5.775, 2.389], [2.366, 7.398, 4.149], [7.1, 4.549, 7.029]], "Sb": [[8.572, 10.526, 12.624], [5.882, 1.49, 13.962], [0.493, 6.145, 7.564], [0.7, 13.515, 3.6], [2.034, 3.354, 13.034], [9.805, 5.33, 9.564], [1.737, 4.829, 1.258], [11.071, 1.194, 9.093], [4.399, 4.562, 11.74], [7.165, 8.244, 9.315], [2.552, 11.497, 13.527], [7.832, 10.785, 6.366], [1.345, 4.033, 9.3], [0.771, 5.35, 4.738], [13.897, 0.381, 9.491], [3.766, 4.098, 4.85], [5.641, 5.788, 14.052], [2.946, 9.256, 5.964], [13.203, 5.023, 10.354], [0.24, 2.23, 7.359], [1.713, 8.735, 1.918], [12.482, 0.311, 4.303], [11.434, 10.085, 12.632], [6.52, 8.224, 6.424], [9.925, 8.005, 8.422], [13.779, 6.221, 0.128], [10.882, 11.238, 8.85], [0.428, 9.37, 9.494], [10.148, 6.43, 12.228], [0.023, 1.047, 12.202], [8.688, 6.465, 5.734], [11.954, 12.569, 11.26], [5.264, 1.676, 8.17], [10.027, 10.269, 4.558], [8.223, 12.088, 2.841], [9.308, 2.329, 5.257]], "Se": [[11.476, 5.163, 4.211], [13.353, 2.507, 1.478], [6.467, 3.328, 4.512], [6.131, 11.628, 4.467], [7.147, 5.57, 9.512], [12.7, 8.386, 6.071], [10.405, 13.287, 7.238], [5.99, 3.65, 1.076], [5.068, 0.174, 2.514], [3.819, 9.588, 12.301], [14.091, 10.174, 3.048], [0.351, 13.46, 0.975], [12.174, 3.151, 7.653], [0.284, 10.155, 13.485], [1.905, 12.825, 11.397], [5.95, 2.547, 11.608], [8.845, 13.43, 13.787], [3.896, 7.458, 9.68], [11.376, 11.611, 0.788], [8.578, 2.598, 7.7], [8.013, 0.039, 5.061], [3.198, 1.233, 14.192], [6.772, 13.961, 8.531], [7.225, 10.089, 1.306], [8.595, 4.534, 13.286], [4.398, 5.068, 7.24], [13.763, 11.97, 6.622], [10.527, 2.087, 11.515], [5.886, 12.98, 12.051], [4.437, 6.28, 3.627], [8.499, 11.403, 10.103], [4.427, 11.162, 8.659], [3.375, 0.562, 9.598], [1.47, 1.607, 3.557], [4.1, 0.692, 6.077], [11.609, 8.546, 10.366], [8.048, 7.931, 12.28], [3.509, 10.6, 2.216], [10.556, 7.912, 1.451], [3.178, 6.716, 0.206], [7.836, 6.094, 3.208], [0.457, 6.24, 12.067], [9.475, 2.089, 1.897]]}}, "structure_as_vasp_had_left_it": {"cubic_cell_side_angstrom": 14.364, "positions_angstrom": {"Ge": [[11.508, 0.671, 1.435], [5.618, 9.52, 3.384], [11.149, 14.244, 13.327], [12.347, 3.911, 14.275], [10.058, 4.02, 0.737], [8.912, 8.652, 3.042], [3.512, 2.115, 2.29], [13.704, 11.274, 1.094], [0.179, 9.751, 6.823], [4.911, 13.169, 9.856], [11.634, 12.731, 5.743], [5.99, 1.113, 4.547], [13.051, 7.063, 3.953], [2.895, 7.07, 7.556], [8.054, 13.815, 11.29], [14.311, 11.949, 10.24], [12.555, 2.855, 12.079], [3.021, 9.694, 10.058], [10.089, 5.748, 2.444], [2.33, 7.464, 4.148], [7.069, 4.48, 6.958]], "Sb": [[8.491, 10.552, 12.831], [5.938, 1.554, 14.014], [0.431, 6.046, 7.538], [0.527, 13.607, 3.693], [2.047, 3.197, 12.993], [9.737, 5.055, 9.782], [1.741, 4.78, 1.14], [11.506, 1.638, 8.557], [4.341, 4.414, 11.566], [7.309, 8.145, 9.277], [2.53, 11.482, 13.567], [7.907, 10.861, 6.557], [1.266, 3.956, 9.322], [0.792, 5.35, 4.69], [13.892, 0.265, 9.616], [3.762, 4.201, 4.778], [5.475, 5.849, 13.817], [2.851, 9.292, 6.023], [13.008, 4.783, 10.296], [0.987, 1.665, 7.566], [1.812, 8.825, 1.917], [12.231, 0.452, 4.149], [11.352, 10.069, 12.976], [6.46, 8.344, 6.447], [10.017, 7.586, 8.35], [13.764, 6.154, 0.086], [10.704, 11.008, 8.995], [0.383, 9.295, 9.559], [10.101, 6.455, 12.316], [0.012, 0.936, 12.327], [8.471, 6.509, 5.683], [11.861, 12.386, 11.351], [5.394, 1.766, 8.268], [10.141, 10.632, 4.75], [8.28, 12.295, 3.04], [9.403, 2.432, 4.903]], "Se": [[11.393, 5.156, 4.325], [13.267, 2.406, 1.478], [6.586, 3.414, 4.341], [6.195, 11.741, 4.617], [7.088, 5.492, 9.494], [12.653, 8.44, 6.089], [10.435, 13.787, 7.61], [5.851, 3.8, 0.993], [5.133, 0.183, 2.56], [3.807, 9.598, 12.32], [14.207, 10.152, 3.124], [0.312, 13.435, 1.071], [13.039, 2.459, 6.56], [0.236, 10.156, 13.53], [1.899, 12.797, 11.416], [6.091, 2.545, 11.632], [8.843, 13.411, 13.692], [3.922, 7.481, 9.675], [11.365, 11.525, 0.87], [8.932, 2.782, 7.443], [8.089, 0.108, 5.124], [3.252, 1.16, 14.203], [6.728, 13.913, 8.489], [7.477, 10.052, 1.568], [8.578, 4.608, 13.369], [4.378, 5.112, 7.175], [13.801, 12.125, 6.708], [10.459, 1.745, 11.748], [5.785, 12.993, 12.053], [4.421, 6.411, 3.574], [8.375, 11.3, 10.266], [4.278, 11.223, 8.634], [3.429, 0.711, 9.677], [1.473, 1.632, 3.603], [4.193, 0.944, 6.104], [11.465, 8.74, 10.192], [8.006, 7.942, 12.28], [3.68, 10.621, 2.265], [10.749, 7.859, 1.583], [3.044, 6.72, 0.004], [7.79, 6.3, 3.068], [0.091, 6.274, 11.904], [9.368, 1.981, 1.726]]}}, "notes_on_the_results": {"why_null": "Values of youngs_modulus_gpa, bulk_modulus_gpa and shear_modulus_gpa that aren't known to be sound are left out."}, "run_times": ["melt and quench on a learned NEP in LAMMPS, and an anneal on PET-MAD-S 1.6, 6 runs (100 atoms): 1,060 to 1,132 s each on 4 vCPUs (AMD EPYC).", "r²SCAN+rVV10 relaxation in our DFT code, 6 runs (100 atoms): 64 to 294 s each on 8 vCPUs (AMD EPYC).", "r²SCAN optical spectrum and HSE06 levels in our DFT code, 6 runs (100 atoms): 118 to 151 s each on 16 vCPUs (AMD EPYC)."]}